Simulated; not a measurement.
{"formula": "LuCo2Ge2", "space_group": "I4/mmm", "property": "Bader charges", "method": {"name": "r²SCAN, with Bader's analysis of the density", "program": "our DFT code", "known_error": "In our tests on over 100 crystals, our DFT code's and VASP's mean charges of an element differed by 0.01 e in the median, and by about 0.3 e at most, in perchlorates, where our DFT code's match a calculation with all the electrons."}, "notes": ["A Bader charge is not an oxidation state: in a salt it's usually smaller, and in an alloy it also counts how the atoms share the space.", "Our own script averages the atoms' charges, and gives any maximum of the density on a bond between two like atoms of a non-metal or metalloid to those atoms.", "Electrons between the atoms, as in an electride, count as an atom's unless the density has a maximum there."], "caution": "The crystal's structure or ground state is in some doubt; see the notes after the results.", "structure": {"cell": {"a": 3.892, "c": 9.997}, "sites": [["Lu", "2a", 0, 0, 0], ["Co", "4d", 0, 0.5, 0.25], ["Ge", "4e", 0, 0, 0.3745]], "relaxed_in": "r²SCAN", "starting_structure": "a calculated one from the Materials Project"}, "values": {"mean_charges_e": {"Lu": 1.7, "Co": -0.28, "Ge": -0.57}, "mean_basin_volumes_Å3": {"Lu": 14.4, "Co": 13.3, "Ge": 17.4}}, "ground_state": {"method": "r²SCAN", "program": "our DFT code", "energy_above_hull_meV_per_atom": 0, "magnetic_order": "antiferromagnetic"}, "notes_on_the_results": {"notes": ["The remaining notes are on the crystal's structure and ground state.", "DFT often gives a metal weak moments that the real one lacks, so this one's may not be real."]}, "run_times": {"this_property": ["Our DFT code, r²SCAN single point with Bader charges (10 atoms, 600 k-points, spin-polarised): 29 s on 16 vCPUs (AMD EPYC)."]}}